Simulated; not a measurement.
{"formula": "KScGeBr6", "space_group": "P-31c", "property": "relaxed structure and formation energy", "method": {"name": "r²SCAN+rVV10", "program": "dft"}, "notes": ["A learned potential took the relaxation's first steps, and DFT finished it. No distortion of lower symmetry was looked for, except any that an order of spins or orbitals brings, so the crystal may be unstable against one.", "The hull is built from a list of measured and predicted phases of these elements, in the same method. Most of those were relaxed by a learned potential and then loosely by DFT, which in a few left the potential's cell as it was.", "In our tests the cohesive energies of 22 transition metals missed by 0.4 eV per atom on average, and a compound carries its elements' errors in proportion.", "Our list of phases has no other structure of this formula, so none was compared.", "The gap of a halide in r²SCAN+rVV10 is typically 25 to 35% too narrow, by our tests."], "structure": {"cell": {"a": 7.052, "c": 13.704}, "sites": [["K", "2b", 0, 0, 0], ["Sc", "2c", "1/3", "2/3", 0.25], ["Ge", "2d", "2/3", "1/3", 0.25], ["Br", "12i", 0.0144, 0.3767, 0.137]], "relaxed_in": "r²SCAN+rVV10", "before_relaxation": {"source": "a calculated one from the Alexandria database", "space_group": "P-31c", "cell": {"a": 7.145, "c": 14.533}, "sites": [["K", "2b", 0, 0, 0], ["Sc", "2c", "1/3", "2/3", 0.25], ["Ge", "2d", "2/3", "1/3", 0.25], ["Br", "12i", 0.0157, 0.3773, 0.1429]]}}, "values": {"formation_energy_eV_per_atom": -1.494, "energy_above_hull_meV_per_atom": 20, "cohesive_energy_eV_per_atom": 3.5, "band_gap_eV": 2.99, "gap_is_direct": true, "least_direct_gap_eV": 2.99, "density_g_per_cm3": 3.58, "volume_Å3_per_atom": 32.79, "magnetic_order": "none", "dimensions_of_bonding": 3, "is_polar": false, "nearest_neighbours_Å": {"Sc–Br": 2.65, "Ge–Br": 2.78, "K–Br": 3.21}, "neighbours": {"K": "6 Br at 3.21 Å [KBr₆ octahedron]", "Sc": "6 Br at 2.65 Å [ScBr₆ octahedron, angles 86 to 96°]", "Ge": "6 Br at 2.78 Å [GeBr₆ octahedron, angles 81 to 96°]", "Br": "1 Sc at 2.65 Å, 1 Ge at 2.78 Å (Sc–Br–Ge 97°) and 1 K at 3.21 Å"}, "lowest_mixture_of_other_formulas": [{"formula": "KGeBr3", "space_group": "P2_1/m", "share_of_atoms": 0.556, "formation_energy_eV_per_atom": -1.161, "structure_is_from": "the Materials Project"}, {"formula": "ScBr3", "space_group": "R-3", "share_of_atoms": 0.444, "formation_energy_eV_per_atom": -1.954, "structure_is_by_analogy": true}], "energy_above_that_mixture_meV_per_atom": 20}, "notes_on_the_results": {"notes": ["Through its 6 Br, Sc shares edges with 3 Ge. Through its 6 Br, Ge shares edges with 3 Sc. That count leaves out K.", "The formation energy is relative to bcc K, hcp Sc (ferromagnetic in r²SCAN+rVV10, unlike the real metal; the moments lower that metal by about 40 meV per Sc atom), diamond Ge and solid Br₂.", "No moments survive from a start with parallel spins.", "The band gap is direct, at a point near k = (0.41, −0.21, 0.02). Here k is in the reciprocal axes of the conventional cell."], "on_the_method": {"known_error": "On compounds with a large volume per atom in our tests, it missed measured formation enthalpies by 0.06 eV per atom and volumes by 1.7% on average. Its competing phases and elements may have used any of our builds. Put on one zero, their energies agreed within 0.13 meV per atom in nine of ten, but about one magnetic run in fifty ended in another state."}}, "run_times": {"relaxation_and_ground_state": ["The learned potential PET-MAD, first guess at the structure, which DFT may not use (18 atoms): 10 s on 4 vCPUs (AMD EPYC).", "r²SCAN+rVV10 single point, 2 runs (18 atoms): 6 s (32 k-points, spin-polarised) and 6 s (75 k-points) on 16 vCPUs.", "r²SCAN+rVV10 relaxation, 2 runs (18 atoms, 32 k-points): 8 s (2 steps) and 15 s (7 steps) on 16 vCPUs (Intel Xeon).", "r²SCAN+rVV10 single point with band energies, 2 runs (18 atoms, 32 k-points): 17 s (bands at 51 k-points) and 19 s (bands at 29 k-points) on 16 vCPUs (Intel Xeon).", "Together these used 20 vCPU-minutes."]}}